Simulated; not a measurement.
{"formula": "CdZnTiO4", "space_group": "Cmcm", "property": "spin–orbit splittings at the band edges", "method": {"name": "r²SCAN with spin–orbit coupling", "program": "dft", "known_error": "In our tests on 11 semiconductors with no atom heavier than tellurium, r²SCAN's split-off energies were typically 5% under the measured ones (in Carrier and Wei, arXiv:cond-mat/0403409), while its gaps are usually too narrow, and its spin splittings have had only one test against measurement (Sakano et al., arXiv:1205.3005)."}, "notes": ["The bands, and so the gap, were made self-consistent with spin–orbit coupling, with no atom moved.", "The crystal has an inversion, which with time reversal keeps every level twofold, so no band's spins are split.", "Coordinates of k are in the reciprocal axes of the conventional cell.", "The remaining notes are on the crystal's structure and ground state.", "In a wide-gap oxide of Ti, V, Nb, Ta, Mo or W, the gap in r²SCAN is typically 0 to 15% below the measured edge of absorption, by our tests."], "values": {"r²SCAN_gap_without_the_coupling_eV": 3.09, "r²SCAN_gap_with_the_coupling_eV": 3.09, "valence_top_at": "zone-boundary point k = (0, 1, 0)", "conduction_bottom_at": "Γ", "valence_spin_splitting_meV": 0, "valence_spin_splitting_coefficient_α_eV_Å": 0, "conduction_spin_splitting_meV": 0, "conduction_spin_splitting_coefficient_α_eV_Å": 0}, "structure": {"cell": {"a": 6.087, "b": 9.168, "c": 6.446}, "sites": [["Cd", "4a", 0, 0, 0], ["Zn", "4c", 0, 0.342, 0.25], ["Ti", "4c", 0, 0.6428, 0.25], ["O", "8f", 0, 0.2492, 0.5148], ["O", "8g", 0.2273, 0.5098, 0.25]], "relaxed_in": "r²SCAN", "starting_structure": "a calculated one from the Alexandria database"}, "ground_state": {"method": "r²SCAN", "program": "dft", "energy_above_hull_meV_per_atom": 83, "magnetic_order": "none"}, "notes_on_the_results": {"notes": ["Without the coupling, neither edge is a threefold level that lies clear of the other bands, so no split-off energy is given."]}, "run_times": {"this_property": ["r²SCAN+SOC single point with band energies (14 atoms, 48 k-points, with a search for the band edges over many further k-points): 6 s on 16 vCPUs (AMD EPYC)."]}}